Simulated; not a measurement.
{"formula": "VO(PO4)", "space_group": "C2/c", "property": "lattice thermal conductivity", "of": {"temperature_K": 300}, "method": {"name": "harmonic phonons by finite displacements in r²SCAN", "program": "Our DFT code for the forces and phonopy 4.13 for the interpolation, with our own scripts for the force constants and sums", "known_error": "In our tests of r²SCAN, 11 of 136 crystals with a measured structure had an imaginary mode, and in 7 crystals whose lowest mode was at 20i to 73i cm⁻¹, VASP's lay within 9 cm⁻¹ of it."}, "notes": ["The remaining notes are on the crystal's structure and ground state.", "The gap in r²SCAN is typically 20 to 30% too narrow, by our tests."], "values": {"conductivity_W_per_m_K": null}, "structure": {"cell": {"a": 7.15, "b": 7.192, "c": 6.976, "beta": 118.98}, "sites": [["V", "4a", 0, 0, 0], ["P", "4e", 0, 0.376, 0.25], ["O", "4e", 0, 0.9404, 0.25], ["O", "8f", -0.0004, 0.2517, 0.0697], ["O", "8f", 0.1964, 0.5009, 0.3483]], "relaxed_in": "r²SCAN", "starting_structure": "a calculated one from the Materials Project"}, "ground_state": {"method": "r²SCAN", "program": "our DFT code", "energy_above_hull_meV_per_atom": 74, "magnetic_order": "none"}, "notes_on_the_results": {"notes": ["No conductivity was calculated, since the Boltzmann equation needs every phonon to be real.", "There are imaginary modes at 3 of the 6 wavevectors that were calculated. The lowest calculated mode is 587i cm⁻¹ at Γ. It has 51% of its kinetic energy on V and 48% on O, and moves the atoms mostly along c. O moves furthest. So the crystal would distort at 0 K.", "The remaining notes are on the crystal's structure and ground state.", "The crystal lies 74 meV per atom above another structure of this formula, a measured one (COD 1526138) in space group Pnma."]}, "run_times": {"this_property": ["Our DFT code, r²SCAN single point (14 atoms, 6×6×6 k-mesh): 14 s on 4 vCPUs (AMD EPYC).", "Our DFT code, r²SCAN single point, 106 runs: from 7 s (14 atoms, 6×6×6 k-mesh) to 27 s (28 atoms, 108 k-points) on 16 vCPUs (AMD EPYC), summing to 31 min.", "Our DFT code, r²SCAN DFPT permittivity and Born charges with their ground state (14 atoms, 128 k-points, further k-points of its own for the field's response): 17 s on 16 vCPUs (AMD EPYC).", "phonopy, phonon spectrum and thermal properties from given force constants (14 atoms): 7 s on 4 vCPUs (AMD EPYC).", "phonopy, phonon density of states from given force constants (14 atoms): 4 s on 4 vCPUs (AMD EPYC).", "Together these used 8.2 vCPU-hours."]}}